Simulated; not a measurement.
{"formula": "MgP2O6", "space_group": "C2/c", "property": "orbital make-up of the electronic states", "method": {"name": "r²SCAN, with Löwdin's projections of the states", "program": "our DFT code", "known_error": "In our tests on 61 crystals, our DFT code and VASP agreed within 0.05 eV on a centre and 1 point on a share nine times in ten, but another choice of orbitals often changes a share by 10 to 60% of itself, and typically moves a centre by 0.1 eV, or by 0.3 for an early metal's d and 0.7 for a metal's p."}, "notes": ["Our DFT code projects the states on free atoms' orbitals, made orthogonal by Löwdin's method, and our own script averages over energy, so counts and shares are approximate.", "A shell's centre is the mean energy of the middle 80% of its filled states, over all its element's atoms, and its marks are the means around their 10% and 90% points. Its count includes its share of the bonds, so a formally empty shell has one too.", "What a shell has below the lowest energy that is counted, as in the 2s bands of N, O and F, is left out, so its count can be short.", "Energies are from the valence-band top, and states are counted down to −12 eV. A shell may have gaps between its marks, so its centre is a mean and needn't be a level. Weight in a distant band can pull a mark far out, and the centre too.", "The shares of the highest filled and the lowest empty state are means over any states that are degenerate with them. Those within 0.3 eV can differ, since a flatter band nearby can outweigh that state.", "The remaining notes are on the crystal's structure and ground state.", "A crystal with this formula and space group has been made, but this one began from another, predicted structure, and needn't have the same arrangement of atoms.", "The gap in r²SCAN is typically 20 to 30% too narrow, by our tests."], "caution": "Some of these results are doubtful; see the notes after them.", "values": {"filled_shells": {"P 3p": {"electrons_per_atom": 1.1, "centre_eV": -5.68, "lower_mark_eV": -9.9, "upper_mark_eV": -1.8}, "O 2p": {"electrons_per_atom": 5.1, "centre_eV": -2.81, "lower_mark_eV": -7.0, "upper_mark_eV": -0.5}}, "shares_within_0.3_eV_of_the_valence_band_top_percent": {"O 2p": 98, "P 3p": 1, "the rest": 2}, "shares_within_0.3_eV_of_the_conduction_band_bottom_percent": {"O 2p": 6, "P 3p": 3, "the rest": 90}, "shares_of_the_highest_filled_state_percent": {"O 2p": 98, "P 3p": 1, "the rest": 1}, "shares_of_the_lowest_empty_state_percent": {"O 2p": 5, "P 3p": 3, "the rest": 93}}, "structure": {"cell": {"a": 9.676, "b": 8.828, "c": 4.993, "beta": 107.94}, "sites": [["Mg", "4e", 0, 0.11, 0.25], ["P", "8f", 0.2122, 0.4101, 0.2403], ["O", "8f", 0.1256, 0.0713, 0.6591], ["O", "8f", 0.1483, 0.2564, 0.1985], ["O", "8f", 0.1464, 0.4978, 0.4548]], "relaxed_in": "r²SCAN", "starting_structure": "a calculated one from the Alexandria database"}, "ground_state": {"method": "r²SCAN", "program": "our DFT code", "energy_above_hull_meV_per_atom": 0, "magnetic_order": "none"}, "notes_on_the_results": {"notes": ["The rest of the states lies in shells that aren't named, such as most elements' outer s, or in no orbital, as between the atoms. At the conduction-band bottom it is so large that the named shells are a poor description. Most metals' empty p shells aren't projected on, so their neighbours' counts and shares take in part of that weight."]}, "run_times": {"this_property": ["Our DFT code, r²SCAN single point with density of states (18 atoms, 96 k-points, 972-point k-mesh for the density of states): 25 s on 16 vCPUs (AMD EPYC)."]}}